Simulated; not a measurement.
{"reaction": "Ge(NMe2)2(OH)2 → Ge(NMe2)(OH)2 + NMe2", "what": "Loss of NMe2 from bis(dimethylamino)dihydroxygermane as a radical, in the gas", "ligands": {"NMe2": "dimethylamido", "OH": "hydroxo"}, "about": "Each species is calculated as one uncharged molecule in vacuum, in its lowest form found, whatever its form in a real solid, liquid or vapour. Molecules are chosen to fill series, and some have never been made.", "series": ["Loss of NMe2 from M(NMe2)2(OH)2 as a radical, in the gas", "Loss of X from Ge(OH)2X2 as a radical, in the gas", "Loss of NMe2 from Ge(NMe2)2Z2 as a radical, in the gas", "Loss of NMe2 from Ge(NMe2)ₙ(OH)₄₋ₙ as a radical, in the gas"], "method": {"program": "The DFT code, in Gaussian basis sets, with all electrons and scalar relativity (X2C).", "structures": "Shapes, conformers and spins were searched with the learned potential OrbMol-v2. The lowest few of each spin were then relaxed in PBE0-D3(BJ), which also gave the harmonic vibrations. That used x2c-TZVPPall on C and H, and the energies' basis on other atoms.", "energies": "Single points on those structures, each with a search for lower electronic states, in x2c-TZVPPall (quadruple zeta from K on) with added diffuse functions, and with no counterpoise correction. Open shells are unrestricted, and so is a singlet where that lowers it. Each species has the spin that is lowest in ωB97M-V, which is the main method. ωB97M(2) is a double hybrid.", "CCSD(T)": "On restricted Hartree–Fock orbitals, in x2c-TZVPPall, plus MP2's change on going to x2c-QZVPPall with added diffuse functions. Hf to Hg instead have cc-pwCVTZ-PP and cc-pwCVQZ-PP, with core potentials. The valence is correlated, with any shells just under it, and the rest is frozen. It isn't extrapolated to a complete basis.", "thermal_terms": "An ideal gas at 1 bar, of rigid rotors with PBE0-D3(BJ)'s unscaled harmonic vibrations. The entropy of modes under about 100 cm⁻¹ is damped by Grimme's formula. Only one conformer counts, so entropies and free energies of floppy molecules are rough. All the methods share these terms, and the spin–orbit shift.", "charges_and_bond_orders": "Intrinsic charges and spin populations come from the DFT code's own form of intrinsic atomic orbitals, and bond orders are Wiberg–Mayer indices in similar orbitals.", "spin_orbit_coupling": "Only degenerate radicals' first-order lowering is counted, from their PBE0 orbitals, or for a free atom from the DFT code's built-in PBE atom."}, "check_against_measurements": "This reaction counts as unchecked, as the check had too few cases like it. On 36 measured main-group bond enthalpies (nearly all to H, halogens or alkyls, and none of them to Ga or In), ωB97M-V is off by a mean of 10 kJ/mol (3.1%), and passes the marks that were set beforehand.", "check_of_the_search": "Of 139 random reactions that were searched again, with 2.5 times the effort and other random starts, 0 of 263 species and 2 of 32 saddles came out over 4 kJ/mol lower. The largest fall in a barrier was 41 kJ/mol (13%). The reaction enthalpies moved by a mean of 0.1 kJ/mol (0.04%). That leaves out 1 whose repeat hadn't ended.", "products_less_reactants": {"enthalpy_at_298_K_kJ_per_mol": {"ωB97M-V": 304.4, "PBE0-D3(BJ)": 287.0, "r²SCAN-D4": 264.3, "ωB97M(2)": 316.0, "CCSD(T)": 320.4}, "agreement": "The 5 values agree on its sign. They span 56 kJ/mol, or 18% of ωB97M-V's.", "its_parts_kJ_per_mol": {"ωB97M-V electronic energy": 318.6, "spin–orbit shift": 0.0, "PBE0-D3(BJ) zero-point energy": -16.5, "heating to 298 K": 2.4}, "PBE0-D3(BJ)_entropy_at_298_K_J_per_mol_K": 197, "ωB97M-V_Gibbs_energy_at_1_bar_kJ_per_mol": {"298 K": 246, "500 K": 205, "700 K": 164}, "D3(BJ)_dispersion's_part_of_PBE0's_value_kJ_per_mol": 15.2}, "the_broken_bond_in_PBE0-D3(BJ)": {"ligand": "NMe2", "distances_Å": {"Ge–N": 1.799}, "bond_order": 0.87, "relaxed_force_constant_N_per_m": 352, "ligand's_intrinsic_charge_e": -0.3, "ligand's_Bader_charge_e": -0.52, "electronic_energy_to_part_the_unrelaxed_fragments_kJ_per_mol": 332, "their_relaxation_afterwards_kJ_per_mol": {"the rest": -30, "the ligand": -2}}, "ceilings_on_the_rate": {"method": "A rough ceiling, as no path was searched: the equilibrium constant, times the rate at which the two products would rejoin if every collision of hard spheres 5 Å across did so, and at most kT/h. A barrier to rejoining, a change of spin or the need to line up makes the real rate lower, perhaps by powers of ten. It's the forward rate alone, in the high-pressure limit, so a small molecule at a reactor's pressure can be far slower, and a surface far faster. The rates aren't checked against measurements, and an error of 10 kJ/mol changes one 8-fold at 300 °C. The methods share their entropies, whose error can be tenfold too, and isn't in the spread.", "200 °C": {"log10_of_the_rate_per_s": {"ωB97M-V": -13.4, "PBE0-D3(BJ)": -11.5, "r²SCAN-D4": -8.9, "ωB97M(2)": -14.7, "CCSD(T)": -15.1}, "spread_across_methods_in_powers_of_ten": 6.2, "in_ωB97M-V": {"set_by": "the products' parting", "ΔH_kJ_per_mol": 303, "log10_of_the_prefactor_of_exp(−ΔH/RT)_per_s": 20.1}}, "300 °C": {"log10_of_the_rate_per_s": {"ωB97M-V": -7.5, "PBE0-D3(BJ)": -5.9, "r²SCAN-D4": -3.9, "ωB97M(2)": -8.6, "CCSD(T)": -9.0}, "spread_across_methods_in_powers_of_ten": 5.1, "in_ωB97M-V": {"set_by": "the products' parting", "ΔH_kJ_per_mol": 302, "log10_of_the_prefactor_of_exp(−ΔH/RT)_per_s": 20.0}}, "400 °C": {"log10_of_the_rate_per_s": {"ωB97M-V": -3.4, "PBE0-D3(BJ)": -2.1, "r²SCAN-D4": -0.3, "ωB97M(2)": -4.3, "CCSD(T)": -4.6}, "spread_across_methods_in_powers_of_ten": 4.4, "in_ωB97M-V": {"set_by": "the products' parting", "ΔH_kJ_per_mol": 302, "log10_of_the_prefactor_of_exp(−ΔH/RT)_per_s": 20.0}}}, "species": [{"species": "Ge(NMe2)2(OH)2", "name": "bis(dimethylamino)dihydroxygermane", "formula": "C4H14GeN2O2", "spin": "singlet", "starts_relaxed": {"by the learned potential": 32, "by DFT, until clearly higher": 3}, "in_PBE0-D3(BJ)": {"bonds_to_the_centre": [{"ligand": "NMe2", "count": 2, "distances_Å": {"Ge–N": 1.799}, "bond_order": 0.87, "relaxed_force_constant_N_per_m": 352, "ligand's_intrinsic_charge_e": -0.3}, {"ligand": "OH", "count": 2, "distances_Å": {"Ge–O": 1.778}, "bond_order": 0.76, "relaxed_force_constant_N_per_m": 364, "ligand's_intrinsic_charge_e": -0.44}], "angles_degrees": {"N–Ge–N": [109], "N–Ge–O": [103, 118], "O–Ge–O": [107]}, "centre's_charge_e": {"intrinsic": 1.49, "Bader": 2.34}, "dipole_moment_D": 0.14, "highest_filled_level_eV": -6.28, "orbital_gap_eV": 5.82, "zero_point_energy_kJ_per_mol": 505.3, "entropy_at_298_K_J_per_mol_K": 483, "strongest_harmonic_infrared_bands_[cm⁻¹,km/mol]": [[690, 232], [911, 189], [1009, 195], [2977, 408], [3029, 186]], "atoms_Å": "Ge 0.000 0.000 0.000; C -0.358 -1.586 2.324; N -0.189 -1.550 0.893; C -0.732 -2.692 0.201; H -1.415 -1.653 2.621; H 0.074 -0.697 2.781; H 0.154 -2.462 2.741; H -0.236 -3.611 0.537; H -0.570 -2.598 -0.874; H -1.811 -2.816 0.374; C 2.131 -1.058 -1.473; N 0.891 -0.325 -1.528; C 0.756 0.528 -2.682; H 2.222 -1.718 -2.343; H 3.011 -0.398 -1.465; H 2.166 -1.679 -0.576; H 0.792 -0.071 -3.600; H -0.200 1.050 -2.660; H 1.560 1.276 -2.748; O 0.761 1.056 1.212; H 0.858 1.953 0.890; O -1.467 0.825 -0.574; H -2.008 1.131 0.155"}}, {"species": "Ge(NMe2)(OH)2", "name": "(dimethylamido)dihydroxogermanium", "formula": "C2H8GeNO2", "spin": "doublet", "⟨S²⟩_in_ωB97M-V": 0.757, "starts_relaxed": {"by the learned potential": 32, "by DFT, until clearly higher": 2}, "in_PBE0-D3(BJ)": {"bonds_to_the_centre": [{"ligand": "NMe2", "count": 1, "distances_Å": {"Ge–N": 1.829}, "bond_order": 0.99, "relaxed_force_constant_N_per_m": 286, "ligand's_intrinsic_charge_e": -0.18}, {"ligand": "OH", "count": 2, "distances_Å": {"Ge–O": 1.794}, "bond_order": 0.82, "relaxed_force_constant_N_per_m": 313, "ligand's_intrinsic_charge_e": -0.43}], "angles_degrees": {"N–Ge–O": [101, 102], "O–Ge–O": [110]}, "centre's_charge_e": {"intrinsic": 1.03, "Bader": 1.63}, "centre's_intrinsic_spin_population": 0.51, "dipole_moment_D": 2.06, "highest_filled_level_eV": -5.85, "orbital_gap_eV": 2.93, "zero_point_energy_kJ_per_mol": 286.0, "entropy_at_298_K_J_per_mol_K": 401, "strongest_harmonic_infrared_bands_[cm⁻¹,km/mol]": [[644, 106], [660, 141], [879, 124], [2991, 197], [3911, 199]], "atoms_Å": "Ge 0.000 0.000 0.000; C -2.256 0.909 -1.454; N -1.738 0.548 -0.159; C -2.731 0.049 0.759; H -2.775 0.077 -1.950; H -2.978 1.726 -1.341; H -1.450 1.259 -2.098; H -2.266 -0.220 1.707; H -3.271 -0.823 0.365; H -3.470 0.833 0.955; O 0.862 1.265 -0.937; H 1.716 0.962 -1.248; O 0.285 0.221 1.758; H 1.001 -0.331 2.077"}}, {"species": "NMe2", "name": "dimethylaminyl radical", "formula": "C2H6N", "smiles": "C[N]C", "spin": "doublet", "⟨S²⟩_in_ωB97M-V": 0.754}], "run_times": ["search over shapes, conformers and spins, with the learned potential OrbMol-v2, 3 runs (9 to 23 atoms): 11 to 159 s each on 4 vCPUs (AMD EPYC).", "PBE0-D3(BJ) relaxations and vibrations, in the DFT code, 2 runs (14 to 23 atoms): 252 to 492 s each on 8 vCPUs (AMD EPYC).", "single points in four functionals, with PBE0's charges and bond orders, in the DFT code, 2 runs (14 to 23 atoms): 97 to 207 s each on 8 vCPUs (AMD EPYC).", "PBE0-D3(BJ) relaxations and vibrations, in the DFT code (9 atoms): 16 s on 4 vCPUs (AMD EPYC).", "single points in four functionals, with PBE0's charges and bond orders, in the DFT code (9 atoms): 31 s on 4 vCPUs (AMD EPYC).", "CCSD(T) in a triple-zeta basis, and MP2 in a quadruple-zeta one, in the DFT code (23 atoms): 20 s on one H200.", "CCSD(T) in a triple-zeta basis, and MP2 in a quadruple-zeta one, in the DFT code (14 atoms): 591 s on 16 vCPUs (AMD EPYC).", "CCSD(T) in a triple-zeta basis, and MP2 in a quadruple-zeta one, in the DFT code (9 atoms): 28 s on 8 vCPUs (AMD EPYC).", "PBE0-D3(BJ) single points of the two unrelaxed fragments, in the DFT code (14 atoms): 8 s on 8 vCPUs (AMD EPYC)."]}